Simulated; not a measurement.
{"formula": "LaBiO3", "space_group": "P2_1/m", "property": "refractive index and optical absorption", "method": {"name": "r²SCAN by independent particles, moved to HSE06's gap, without excitons, local fields, phonons or spin–orbit coupling", "program": "dft", "known_error": "In our tests on 54 crystals with direct gaps over 1.2 eV, it missed the refractive index measured below the gap by 3% on average, while Abbe numbers were about a quarter too high, and absorption near the edge was often only half the measured."}, "notes": ["If p, d or f levels of Bi form a band edge, spin–orbit coupling mixes them, which can brighten a weak or forbidden transition, though not one that parity forbids, and can shrink the spread between polarisations. r²SCAN misplaces the f levels of La, so the transitions from or to them are unreliable.", "The onsets share the error of HSE06's gap. In our tests on 56 compounds of Tl, Pb or Bi, HSE06 without spin–orbit coupling missed the measured gap by 0.5 eV on average, and was usually too wide.", "Coordinates of k are in the reciprocal axes of the conventional cell.", "The remaining notes are on the crystal's structure and ground state.", "With spin–orbit coupling a gap in r²SCAN is usually too narrow, so it needn't be nearer the real one than the gap without."], "caution": "Some of these results are doubtful; see the notes after them.", "values": {"refractive_index_at_long_wavelengths": 2.18, "electronic_permittivity": 4.73, "refractive_index_at_589_nm": 2.25, "refractive_index_at_589_nm_by_polarisation": {"nearly perpendicular to the bc plane": 2.19, "along b": 2.25, "at 8° from c": 2.3}, "birefringence_at_long_wavelengths": 0.1, "birefringence_at_589_nm": 0.108, "abbe_number": 23, "onset_of_direct_absorption_at_1_per_μm_eV": 4.21, "onset_above_band_gap_eV": 0.19, "onset_of_direct_absorption_at_10_per_μm_eV": 4.3, "direct_absorption_at_589_nm_per_μm": 0, "efficiency_of_an_ideal_solar_cell_0.5_μm_thick_by_direct_absorption_percent": 0.0}, "structure": {"cell": {"a": 3.901, "b": 6.038, "c": 7.338, "beta": 97.25}, "sites": [["La", "2e", 0.1974, 0.25, 0.3704], ["Bi", "2e", 0.5435, 0.25, 0.8501], ["O", "2e", 0.2163, 0.25, 0.0473], ["O", "4f", 0.2884, 0.0096, 0.6563]], "relaxed_in": "r²SCAN", "starting_structure": "a guess, made by putting other elements into another crystal's structure, and relaxing or resizing it with learned potentials"}, "ground_state": {"method": "r²SCAN", "program": "dft", "energy_above_hull_meV_per_atom": 79, "magnetic_order": "none"}, "notes_on_the_results": {"notes": ["Every transition is moved up by 0.72 eV, which makes the least direct gap 4.21 eV, as in HSE06. The band gap in HSE06 is 4.02 eV, and without phonons nothing is absorbed between the two.", "The transition across r²SCAN's least direct gap, at a point near k = (0.5, 0.4, −0.42), is weak: its Kane energy 2|p|²/m is 0.60 eV, as a mean over polarisations. The first transition at that point whose mean Kane energy is 1 eV or more lies 1.68 eV higher. But absorption is strong just above that gap, so the transition across the least direct gap doesn't describe the edge.", "Some polarisation reaches 1 per μm at 4.21 eV, and at 4.29 eV all of them do, a spread of 0.08 eV. The first polarisation lies along b and the last at 27° from c, 90° apart.", "Up to 11 eV, the mean ε₂, smoothed by 0.1 eV, has peaks of 5.8 at 5.6 eV and 7.3 at 6.9 eV.", "Spin–orbit coupling, which is left out, narrows the least direct gap by 0.22 eV, and may move the onsets by as much.", "The remaining notes are on the crystal's structure and ground state.", "Without spin–orbit coupling, a wide gap in r²SCAN of an oxide of Bi is typically within about 10% of the measured edge of absorption."]}, "run_times": {"this_property": ["HSE06 single point with band energies (10 atoms, 36 k-points, bands at 11 k-points): 15 s on 16 vCPUs (AMD EPYC).", "r²SCAN single point with independent-particle optics (10 atoms, 96 k-points, 103 bands, k·p interpolation between the k-points): 54 s on 4 vCPUs (AMD EPYC).", "r²SCAN single point with independent-particle optics (10 atoms, 96 k-points, 1 k-point for the optics, 42 empty bands): 18 s on 4 vCPUs (AMD EPYC).", "Together these used 8.8 vCPU-minutes."]}}